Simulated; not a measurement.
{"formula": "Ti3Au4Sn4", "space_group": "I-42m", "property": "Bader charges", "method": {"name": "r²SCAN, with Bader's analysis of the density", "program": "our DFT code", "known_error": "In our tests on over 100 crystals, our DFT code's and VASP's mean charges of an element differed by 0.01 e in the median, and by about 0.3 e at most, in perchlorates, where our DFT code's match a calculation with all the electrons."}, "notes": ["A Bader charge is not an oxidation state: in a salt it's usually smaller, and in an alloy it also counts how the atoms share the space.", "Our own script averages the atoms' charges, and gives any maximum of the density on a bond between two like atoms of a non-metal or metalloid to those atoms.", "The values leave out spin–orbit coupling.", "The remaining notes are on the crystal's structure and ground state.", "In an intermetallic compound, boride, carbide or silicide of a transition metal, the gap in r²SCAN can be too wide as well as too narrow."], "values": {"mean_charges_e": {"Ti": 1.51, "Au": -1.5, "Sn": 0.37}, "mean_basin_volumes_Å3": {"Ti": 11.7, "Au": 28.5, "Sn": 24.7}}, "structure": {"cell": {"a": 6.283, "c": 12.554}, "sites": [["Ti", "2a", 0, 0, 0], ["Ti", "4d", 0, 0.5, 0.25], ["Au", "8i", 0.2337, 0.2337, 0.1288], ["Sn", "4c", 0, 0.5, 0], ["Sn", "4e", 0, 0, 0.2687]], "relaxed_in": "r²SCAN", "starting_structure": "a calculated one from the Open Quantum Materials Database"}, "ground_state": {"method": "r²SCAN", "program": "our DFT code", "energy_above_hull_meV_per_atom": 0, "magnetic_order": "none"}, "run_times": {"this_property": ["Our DFT code, r²SCAN single point with Bader charges (11 atoms, 147 k-points): 46 s on 4 vCPUs (Intel Xeon)."]}}